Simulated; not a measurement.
{"title": "Dissociative adsorption, on bare rutile TiO₂(110): Hf(NMe₂)₄ dissociates at its bond to NMe₂", "sort": "dissociative adsorption", "process": "Steps of this sort occur in chemical vapour and atomic layer deposition. These molecules and this surface are one of many combinations that were calculated for comparison, and need not be a working process.", "equation": "Hf(NMe₂)₄ → Hf(NMe₂)₃* + NMe₂*", "notation": "A star marks what is bound to the surface. NMe₂ is dimethylamido.", "surface": "bare rutile TiO₂(110)", "molecules": ["Hf(NMe₂)₄, tetrakis(dimethylamido)hafnium (TDMAH)"], "series": [{"series": "on several surfaces: Hf(NMe₂)₄ dissociates at its bond to NMe₂", "what_changes": "the surface", "here": "bare rutile TiO₂(110)"}, {"series": "on bare rutile TiO₂(110): M(NMe₂)₄ dissociates at its bond to NMe₂", "what_changes": "the central atom M", "here": "Hf"}, {"series": "on bare rutile TiO₂(110): HfL₄ dissociates at its bond to L", "what_changes": "the ligand L", "here": "NMe₂"}], "method": {"slab": "The slab was cut from the bulk crystal, with 3 trilayers, of which the lowest is held. Its back has split water, which stands in for the crystal below. The cell has r²SCAN+rVV10's own lattice constants. Binding on this face swings with the number of layers. On the bare slab, split water is bound about 0.1 eV (8%) more strongly than the mean for six and seven layers, and NH₃ within 2% of it. The slab's highest filled level lies in its lower half, about 0.3 eV inside the upper half's gap. For this record DFT relaxed all but the 54 held atoms of the slab's 126 (Ti₃₆H₁₂O₇₈), in a periodic cell of 10.97 by 10.97 Å at 72° (1.15 nm²) that is 30 Å high.", "dft": "Plane-wave PAW DFT in our DFT code, with a cutoff of 540 eV (around which the plane waves fade out), a 2×2 mesh of k-points shifted from Γ by 0.5 and 0.5 of a step, Gaussian smearing of 0.01 eV and a dipole correction. Each gas is one molecule in a box, at the same cutoff. Structures were converged on r²SCAN+rVV10's own forces, to 0.03 eV/Å unless a doubt says otherwise, by our optimiser, in which a learned potential only chooses the next point. Each energy is then a single point with a search for lower electronic states, magnetic ones included. The values in HSE06-D3(BJ), rev-vdW-DF2 and RPBE are such single points on r²SCAN+rVV10's structures, and not those methods' own minima or saddles. RPBE has no dispersion term, so can put a state that dispersion binds, as it does a large adsorbed molecule, far too high.", "search": "Paths were searched with the potential PET-MAD (PET-MAD-S 1.6, learned from r²SCAN without spin), with D3(BJ) added. From 4 choices of reacting atoms it relaxed 224 poses with the bonds half made, tried to climb from 32 of them to saddles, and drove the bonds from 20 other starts, and found 13 paths, repeats included. The choices were of these sorts: with the molecule's Hf brought to an O atom bonded to two Ti, and its N to a Ti atom bonded to five O; with the molecule's Hf brought to an O atom bonded to three Ti, and its N to a Ti atom bonded to five O, across the bond between those. A second learned potential made 177 further searches for saddles and relaxed 200 poses of the adsorbed gas. One of the lowest paths was then tried in DFT. A lower path, or another reaction altogether, may exist. Any barrier between the gas and the path's start wasn't searched for in DFT."}, "known_errors": ["This sort of step missed our check against measurements. Against 2 measured activation energies of water's and methanol's sticking on Si(001), with zero-point terms added, r²SCAN+rVV10 was off by 0.45 eV on average (123% of their mean size), and too low in each. On the same structures the error was 0.27 eV (74%) in HSE06-D3(BJ), 0.33 eV (92%) in rev-vdW-DF2, 0.15 eV (40%) in RPBE. An apparent activation energy of sticking is only a rough measure of the saddle's energy from the gas. No precursor was checked.", "In 97 random steps of this kind, searched with one potential, a second search with twice the tries found a path more than 0.1 eV lower, or one with no barrier, in 16, where barriers averaged 0.9 eV. Three slower ones hadn't ended, and neither search can find a mechanism that wasn't among its routes.", "On our structures, mostly of non-metals, VASP's single points repeated 133 of r²SCAN+rVV10's barriers to 0.008 eV on average (1% of their mean size), and 159 reaction energies to 0.012 eV (1%). A finer k-mesh moved such values by under 0.01 eV on average (under 1%), and by 0.17 eV at most.", "Energies are electronic ones, extrapolated to no smearing, with no zero-point, thermal or entropy terms and no spin–orbit coupling. They hold for this slab and coverage, and the slab's size wasn't varied for this case."], "reacting_bonds": {"site_and_mechanism": "with the molecule's Hf brought to an O atom bonded to two Ti, and its N to a Ti atom bonded to five O", "bonds_to_form": ["Hf127–O121", "N129–Ti100"], "bonds_to_break": ["Hf127–N129"]}, "outcome": "No barrier was found along this path. DFT followed it downhill to the reacted state. It starts 0.53 eV below the reactants apart, with the gas's nearest atom 2.5 Å from one of the surface's. The gas can also stay whole, as the adsorbed complex, and the barrier from that is unknown.", "values": [{"quantity": "barrier from the path's start to its end", "definition": "No saddle was found, in r²SCAN+rVV10. The other methods didn't test that.", "eV": {"r²SCAN+rVV10": 0.0}}, {"quantity": "adsorption energy", "definition": "The energy of the adsorbed complex less that of the reactants apart. It's negative where the gas binds, before it reacts. Only places near the reacting sites were searched.", "eV": {"r²SCAN+rVV10": -2.67, "HSE06-D3(BJ)": -2.81, "rev-vdW-DF2": -2.09, "RPBE": 1.47}, "agreement": "The slab's 3 methods with dispersion agree on the sign, and span 0.72 eV, or 27% of r²SCAN+rVV10's value. RPBE, without dispersion, has the opposite sign to r²SCAN+rVV10."}, {"quantity": "reaction energy", "definition": "The energy of the path's end less that of the reactants apart. It's negative where the step releases energy. The product is the minimum in which this path ends, and may not be the lowest.", "eV": {"r²SCAN+rVV10": -3.11, "HSE06-D3(BJ)": -3.4, "rev-vdW-DF2": -2.7, "RPBE": -0.23}, "agreement": "The slab's 3 methods with dispersion agree on the sign, and span 0.70 eV, or 23% of r²SCAN+rVV10's value. RPBE, without dispersion, has the same sign as r²SCAN+rVV10."}, {"quantity": "reaction energy to the lowest product found", "definition": "The same equation's energy, to the lowest product of a separate search over sites and conformers, which a learned potential proposed and DFT relaxed. No path to that product was calculated. This case's series take this value. Its route or site, before it relaxed: with the molecule's Hf brought to an O atom bonded to two Ti, and its N to a Ti atom bonded to five O. In it Ti100 is bonded to N138, O112, O115, O111, O120 and O88; O121 is bonded to Ti103, Ti108 and Hf127; Hf127 is bonded to N156, N147, O126, O121, N129, O114 and C148; N138 is bonded to C137, C139 and Ti100. It's the lower of the two in r²SCAN+rVV10, but in RPBE the product of the plain reaction energy lies lower.", "eV": {"r²SCAN+rVV10": -4.23, "HSE06-D3(BJ)": -4.48, "rev-vdW-DF2": -3.57, "RPBE": -0.09}, "agreement": "The slab's 3 methods with dispersion agree on the sign, and span 0.91 eV, or 22% of r²SCAN+rVV10's value. RPBE, without dispersion, has the same sign as r²SCAN+rVV10."}], "states": {"about": "All of these are r²SCAN+rVV10's, unless a key names another method. An atom's number is its place in the cell, and a bonded neighbour is any atom within about 1.3 times the sum of the covalent radii, which at a saddle can be a mere contact. Energies count from the surface before the step, with any arriving gas far away. A slab's gap and edges are those of the whole thin slab at its k-points, surface states and underside included, so they aren't the material's own. Those points omit Γ, so they can overstate even the slab's gap, and serve only to compare states. Where a molecule has no bound empty level, its LUMO is a state of its box. The dipole is the whole cell's, and is positive where its positive end is on top.", "in_order": [{"state": "the surface before the step", "is": "a minimum", "bonded_neighbours_Å": {"Ti100": "O88 1.80, O112 1.94, O115 1.94, O111 1.94, O120 1.94", "O121": "Ti108 1.82, Ti103 1.82"}, "bader_charges_e": {"Ti100": 2.33, "O121": -1.04}, "gap_eV": {"r²SCAN+rVV10": 2.38, "HSE06-D3(BJ)": 3.51}, "band_edges_from_the_vacuum_eV": {"r²SCAN+rVV10": {"highest_filled": -7.6, "lowest_empty": -5.22}, "HSE06-D3(BJ)": {"highest_filled": -8.33, "lowest_empty": -4.82}}, "dipole_e_Å": -0.52}, {"state": "the arriving gas", "is": "a molecule of HfC₈H₂₄N₄", "lengths_Å": {"Hf127–N129": 2.03}, "bonded_neighbours_Å": {"Hf127": "N129 2.03, N147 2.03, N156 2.04, N138 2.04", "N129": "C130 1.44, C128 1.45, Hf127 2.03"}, "bader_charges_e": {"Hf127": 2.4, "N129": -1.27}, "homo_lumo_gap_eV": {"r²SCAN+rVV10": 4.44, "HSE06-D3(BJ)": 4.79}}, {"state": "the adsorbed complex", "is": "a minimum off the path, the lowest that was found with the gas whole, which may lie at another site", "energy_eV": -2.67, "lengths_Å": {"Hf127–N129": 2.41, "Hf127–O123": 2.17, "N147–Ti99": 2.11}, "bonded_neighbours_Å": {"Ti99": "O120 1.94, O110 1.95, O119 1.95, O111 1.95, O87 2.13, N147 2.11", "O123": "Ti105 1.89, Ti104 2.01, Hf127 2.17", "Hf127": "N138 2.08, N156 2.09, N147 2.41, N129 2.41, O123 2.17, O122 2.20, O110 2.59", "N129": "C130 1.47, C128 1.48, Ti98 2.12, Hf127 2.41", "N147": "C146 1.47, C148 1.48, Ti99 2.11, Hf127 2.41"}, "bader_charges_e": {"Ti99": 2.33, "O123": -1.21, "Hf127": 2.55, "N129": -1.23, "N147": -1.23, "sum over the atoms from the gas": 0.45}, "gap_eV": {"r²SCAN+rVV10": 0.04, "HSE06-D3(BJ)": 0.69}, "dipole_e_Å": 0.09, "other_bonds_since_the_reactants": "Ti98–N129, Ti99–N147, O110–Hf127, O122–Hf127 and O123–Hf127 formed"}, {"state": "the path's start", "is": "no minimum, but the point from which DFT's free relaxation began, as the potential's search placed it", "energy_eV": -0.53, "lengths_Å": {"Hf127–O121": 4.5, "N129–Ti100": 4.85, "Hf127–N129": 2.04}}, {"state": "the path's end", "is": "a minimum", "energy_eV": -3.11, "lengths_Å": {"Hf127–O121": 2.15, "N129–Ti100": 1.88, "Hf127–N129": 4.06}, "bonded_neighbours_Å": {"Ti100": "N129 1.88, O111 1.96, O115 1.97, O112 1.98, O120 2.01, O88 2.33", "O121": "Ti103 1.93, Ti108 1.96, Hf127 2.15", "Hf127": "N138 2.04, N156 2.04, N147 2.04, O121 2.15, O126 2.29", "N129": "C130 1.45, C128 1.45, Ti100 1.88"}, "bader_charges_e": {"Ti100": 2.27, "O121": -1.24, "Hf127": 2.5, "N129": -1.14, "sum over the atoms from the gas": 0.49}, "gap_eV": {"r²SCAN+rVV10": 0.54, "HSE06-D3(BJ)": 1.45}, "dipole_e_Å": 0.07, "other_bonds_since_the_reactants": "O126–Hf127 formed, and O88–Ti100 parted"}]}, "structures": {"about": "Positions in Å of the reacting groups and the atoms that hold them, with the vacuum along +z. The slab is periodic in its plane, so two bonded atoms may be printed a cell apart. The minima and saddles are r²SCAN+rVV10's.", "the path's start": "O88 7.16 5.22 12.86; Ti100 7.17 5.21 14.65; Ti103 10.28 3.46 15.02; Ti108 7.89 1.72 15.03; O111 5.26 5.32 14.98; O112 7.64 7.06 14.98; O115 9.08 5.09 14.97; O120 6.70 3.35 14.98; O121 9.08 2.60 16.09; O126 6.71 0.84 16.09; Hf127 7.90 3.17 20.40; C128 9.72 5.30 18.85; N129 8.44 4.81 19.32; C130 7.35 5.69 18.96; H131 9.74 5.39 17.75; H132 9.94 6.30 19.26; H133 10.53 4.63 19.14; H134 7.50 6.71 19.33; H135 6.40 5.33 19.38; H136 7.21 5.76 17.87; C137 6.60 3.18 23.30; N138 7.58 3.67 22.35; C139 8.56 4.52 23.00; H140 6.09 4.00 23.82; H141 5.84 2.58 22.80; H142 7.07 2.56 24.08; H143 9.29 4.88 22.27; H144 9.10 3.98 23.78; H145 8.09 5.40 23.46; C146 5.96 0.93 20.34; N147 6.24 2.22 19.73; C148 5.28 2.54 18.70; H149 6.68 0.71 21.14; H150 6.02 0.11 19.60; H151 4.96 0.90 20.79; H152 5.53 3.50 18.23; H153 5.26 1.77 17.92; H154 4.26 2.63 19.11; C155 9.78 0.95 21.67; N156 9.43 1.84 20.59; C157 10.24 1.63 19.40; H158 9.14 1.14 22.53; H159 9.65 -0.11 21.38; H160 10.82 1.07 21.98; H161 9.97 2.34 18.62; H162 11.32 1.77 19.61; H163 10.12 0.61 18.99", "the path's end": "O88 7.15 5.23 12.83; Ti100 7.14 5.25 15.16; Ti103 10.28 3.50 15.01; Ti108 7.84 1.78 14.69; O111 5.19 5.32 14.95; O112 7.68 7.15 14.93; O115 9.10 5.11 14.94; O120 6.64 3.32 14.90; O121 9.00 2.54 16.08; O126 6.82 0.90 16.07; Hf127 8.22 1.47 17.79; C128 8.23 5.98 17.76; N129 7.16 5.32 17.04; C130 6.04 5.03 17.90; H131 8.02 7.05 17.87; H132 8.34 5.54 18.76; H133 9.19 5.84 17.26; H134 6.33 4.32 18.69; H135 5.20 4.60 17.35; H136 5.67 5.95 18.37; C137 8.68 3.19 20.41; N138 9.14 2.70 19.13; C139 10.52 3.10 18.91; H140 8.79 4.28 20.49; H141 7.63 2.95 20.56; H142 9.26 2.76 21.25; H143 10.90 2.71 17.96; H144 11.18 2.75 19.71; H145 10.62 4.20 18.86; C146 6.61 0.45 20.12; N147 6.52 1.21 18.88; C148 5.15 1.53 18.56; H149 7.66 0.21 20.35; H150 6.05 -0.49 20.06; H151 6.21 1.02 20.97; H152 5.09 2.07 17.61; H153 4.53 0.62 18.46; H154 4.69 2.16 19.33; C155 10.61 -0.48 18.60; N156 9.33 -0.24 17.97; C157 8.62 -1.47 17.72; H158 11.15 0.46 18.76; H159 10.50 -0.97 19.58; H160 11.24 -1.14 17.98; H161 7.63 -1.28 17.30; H162 9.19 -2.14 17.05; H163 8.47 -2.06 18.64"}, "run_times": ["search for the step's paths with the learned potential PET-MAD and D3(BJ) (163 atoms): 7,692 s on 16 vCPUs (AMD EPYC).", "first guesses at the step's saddles with the learned potential PET-MAD and D3(BJ) (163 atoms): 522 s on 16 vCPUs (Intel Xeon).", "searches for saddles and their ends with a learned potential, and not DFT, 3 runs (163 atoms): 30 to 552 s each on one shared H100.", "turning groups about their bonds, with no energies: 2 s on 4 vCPUs (AMD EPYC).", "relaxations with a learned potential, and not DFT, 2 runs (163 atoms): 88 to 92 s each on one shared H100.", "checks of the proposed structures with the learned potential PET-MAD and D3(BJ), 2 runs (163 atoms): 19 to 678 s each on 8 vCPUs (AMD EPYC, Intel Xeon).", "r²SCAN+rVV10 relaxation in our DFT code, with the learned potential PET-MAD choosing the steps, 10 runs (126 to 163 atoms): 69 to 1,941 s each on 16 vCPUs (AMD EPYC, AMD EPYC 9755, Intel Xeon).", "r²SCAN+rVV10 single point in our DFT code, with a search for lower electronic states, 12 runs (126 to 163 atoms): 245 to 3,102 s each on 16 vCPUs (AMD EPYC, AMD EPYC 9755, Intel Xeon).", "r²SCAN+rVV10 relaxation of a molecule in our DFT code, with the learned potential PET-MAD choosing the steps (37 atoms): 97 s on 16 vCPUs (AMD EPYC).", "r²SCAN+rVV10 single point of a molecule in our DFT code, with a search for lower electronic states (37 atoms): 53 s on 16 vCPUs (AMD EPYC).", "r²SCAN+rVV10 search for saddles and their ends in our DFT code, with the learned potential PET-MAD choosing the steps (163 atoms): 1,731 s on 16 vCPUs (Intel Xeon).", "search for the lowest product with the learned potential PET-MAD and D3(BJ) (163 atoms): 911 s on 16 vCPUs (AMD EPYC).", "rev-vdW-DF2 single point in our DFT code, with a search for lower electronic states, 2 runs (126 to 163 atoms): 121 to 424 s each on 16 vCPUs (AMD EPYC).", "RPBE single point in our DFT code, with a search for lower electronic states, 2 runs (126 to 163 atoms): 221 to 247 s each on 16 vCPUs (Intel Xeon).", "a run of our DFT code that needed more memory, 3 runs (163 atoms): 442 to 1,523 s each on 16 vCPUs (AMD EPYC, Intel Xeon).", "HSE06-D3(BJ) single point in our DFT code, with a search for lower electronic states (163 atoms): 1,694 s on 32 vCPUs (AMD EPYC 9755).", "ωB97M-V single point in our DFT code, with a search for lower electronic states (163 atoms): 9,535 s on 32 vCPUs (AMD EPYC 9755).", "rev-vdW-DF2 single point of a molecule in our DFT code, with a search for lower electronic states (37 atoms): 39 s on 16 vCPUs (AMD EPYC).", "RPBE single point of a molecule in our DFT code, with a search for lower electronic states (37 atoms): 22 s on 16 vCPUs (AMD EPYC).", "HSE06-D3(BJ) single point of a molecule in our DFT code, with a search for lower electronic states (37 atoms): 14 s on one H200.", "HSE06-D3(BJ) single point in our DFT code, with a search for lower electronic states (126 atoms): 31 s on one H200.", "rev-vdW-DF2 single points on 2 structures in our DFT code, with a search for lower electronic states (163 atoms): 765 s on 16 vCPUs (AMD EPYC).", "RPBE single points on 2 structures in our DFT code, with a search for lower electronic states (163 atoms): 938 s on 16 vCPUs (AMD EPYC).", "HSE06-D3(BJ) single points on 2 structures in our DFT code, with a search for lower electronic states (163 atoms): 3,208 s on 32 vCPUs (Intel Xeon).", "r²SCAN+rVV10 force constants by finite differences in our DFT code, 4 runs (37 to 163 atoms): 379 to 5,214 s each on 16 vCPUs (AMD EPYC)."]}